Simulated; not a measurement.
{"formula": "Hf2Pt3Zn2", "space_group": "C2/m", "property": "relaxed structure and formation energy", "method": {"name": "r²SCAN", "program": "our DFT code", "known_error": "On alloys and other crystals with few anions or none in our tests, it missed measured formation enthalpies by 0.05 eV per atom and volumes by 1.5% on average. Its competing phases and elements may have used any of our builds. Put on one zero, their energies agreed within 0.13 meV per atom in nine of ten, but about one magnetic run in fifty ended in another state."}, "notes": ["A learned potential took the relaxation's first steps, and DFT finished it. No distortion of lower symmetry was looked for, except any that an order of spins or orbitals brings, so the crystal may be unstable against one.", "The values with spin–orbit coupling rest on a further run, with no atom moved. All the others leave it out. In our tests on six compounds, our DFT code and VASP differed by 0.01 eV per atom on average in the coupling's effect on the formation energy.", "The hull is built from a list of measured and predicted phases of these elements, in the same method. Most of those were relaxed by a learned potential and then loosely by DFT, which in a few left the potential's cell as it was.", "In our tests the cohesive energies of 22 transition metals missed by 0.4 eV per atom on average, and a compound carries its elements' errors in proportion.", "The states at the Fermi level are averaged over about 0.1 eV.", "A label such as Pt1 counts that element's sites, in the structure's order.", "The formation energy is relative to hcp Hf, fcc Pt and hcp Zn.", "Our list of phases has no other structure of this formula, so none was compared."], "structure": {"cell": {"a": 7.925, "b": 4.702, "c": 7.403, "beta": 119.82}, "sites": [["Hf", "4i", 0.4195, 0, 0.171], ["Pt", "2a", 0, 0, 0], ["Pt", "4i", 0.2013, 0, 0.7486], ["Zn", "4i", 0.1941, 0, 0.3983]], "relaxed_in": "r²SCAN", "before_relaxation": {"source": "a calculated one from the Alexandria database", "space_group": "C2/m", "cell": {"a": 7.954, "b": 4.742, "c": 7.464, "beta": 119.9}, "sites": [["Hf", "4i", 0.4198, 0, 0.1702], ["Pt", "2a", 0, 0, 0], ["Pt", "4i", 0.2004, 0, 0.7497], ["Zn", "4i", 0.1978, 0, 0.3997]]}}, "values": {"formation_energy_eV_per_atom": -0.875, "energy_above_hull_meV_per_atom": 80, "cohesive_energy_eV_per_atom": 5.55, "band_gap_eV": 0.0, "states_at_fermi_level_per_eV_per_atom": 0.31, "unenhanced_sommerfeld_coefficient_mJ_per_K2_per_mol_of_atoms": 0.74, "density_g_per_cm3": 14.89, "volume_Å3_per_atom": 17.1, "magnetic_order": "none", "formation_energy_with_spin_orbit_eV_per_atom": -0.859, "band_gap_with_spin_orbit_eV": 0.0, "states_at_fermi_level_with_spin_orbit_per_eV_per_atom": 0.32, "dimensions_of_bonding": 3, "is_polar": false, "nearest_neighbours_Å": {"Pt–Zn": 2.56, "Hf–Pt": 2.71}, "neighbours": {"Hf": "7 Pt at 2.71 to 2.91 Å, 4 Zn (1 at 3.00, 2 at 3.07 and 1 at 3.14 Å) and 3 Hf (1 at 3.35 and 2 at 3.52 Å)", "Pt1": "2 Zn at 2.56 Å (180° apart), 6 Hf (4 at 2.89 and 2 at 2.91 Å) and 6 Pt (2 at 2.99 and 4 at 3.20 Å)", "Pt2": "4 Zn (1 at 2.57, 1 at 2.76 and 2 at 2.88 Å), 4 Hf (2 at 2.71, 1 at 2.72 and 1 at 2.76 Å) and 3 Pt (1 at 2.99 and 2 at 3.20 Å)", "Zn": "5 Pt at 2.56 to 2.88 Å, 2 Zn at 2.69 Å and 4 Hf (1 at 3.00, 2 at 3.07 and 1 at 3.14 Å)"}, "lowest_mixture_of_other_formulas": [{"formula": "HfPt2Zn", "space_group": "Pmmn", "share_of_atoms": 0.571, "formation_energy_eV_per_atom": -0.991, "structure_is_from": "OQMD"}, {"formula": "HfPtZn", "space_group": "Cmcm", "share_of_atoms": 0.429, "formation_energy_eV_per_atom": -0.908, "structure_is_by_analogy": true}], "energy_above_that_mixture_meV_per_atom": 80}, "notes_on_the_results": {"notes": ["No lower state came from starting with parallel or opposed spins."]}, "run_times": {"relaxation_and_ground_state": ["The learned potential PET-MAD, first guess at the structure, which DFT may not use (7 atoms): 11 s on 4 vCPUs (AMD EPYC).", "Our DFT code, r²SCAN single point, 8 runs (7 atoms): from 7 s (288 k-points, light settings) to 38 s (288 k-points, spin-polarised, light settings) on 4 vCPUs, summing to 2.8 min.", "Our DFT code, r²SCAN single point, 6 runs: from 11 s (7 atoms, 768 k-points) to 19 s (14 atoms, 160 k-points, spin-polarised, light settings) on 16 vCPUs (AMD EPYC), summing to 84 s.", "Our DFT code, r²SCAN relaxation, 2 runs (7 atoms): 11 s (320 k-points, 6 steps) and 16 s (768 k-points, 4 steps) on 16 vCPUs (AMD EPYC).", "Our DFT code, r²SCAN single point with band energies (7 atoms, 360 k-points, bands at 497 k-points): 15 s on 16 vCPUs (AMD EPYC).", "Our DFT code, r²SCAN single point with density of states (7 atoms, 189 k-points, 1,512-point k-mesh for the density of states): 10 s on 16 vCPUs (AMD EPYC).", "Our DFT code, r²SCAN+SOC single point with density of states (7 atoms, 189 k-points, 1,512-point k-mesh for the density of states): 34 s on 16 vCPUs (AMD EPYC).", "Together these used 57 vCPU-minutes."]}}